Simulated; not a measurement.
{"formula": "Sr2MnPt3Ga4", "space_group": "P-4m2", "property": "plasma frequency and Fermi velocity", "method": {"name": "r²SCAN", "program": "The DFT code and BoltzTraP2 26.3.1", "known_error": "In our tests on 28 metals, its plasma frequencies missed the measured ones by 13% in the median and were mostly too high, most of all in the magnets Fe and FeSn, at 1.7 and 2.6 times the measured."}, "notes": ["BoltzTraP2 interpolated the bands from 1571 irreducible k-points. The sums over the Fermi surface are at 300 K, without spin–orbit coupling, averaged over magnetic domains. The plasma frequency is Drude's, unscreened. All electrons are taken to have one mean free path λ, which isn't calculated. Correlations that make electrons heavier are left out.", "These are the figures of the magnetic order that is given, and can change much with that order.", "The remaining notes are on the crystal's structure and ground state.", "r²SCAN can give a metal moments that are too large, or that the real one lacks, and can choose the wrong order."], "caution": "The crystal's structure or ground state is in some doubt; see the notes after the results.", "values": {"plasma_frequency_eV": 3.14, "rms_fermi_velocity_1e5_m_per_s": 3.9, "resistivity_times_mean_free_path_1e-16_ohm_m2": 20.4, "lowest_plasma_frequency_eV": 2.32, "highest_plasma_frequency_eV": 3.48, "resistivity_times_mean_free_path_along_best_axis_1e-16_ohm_m2": 16.4, "resistivity_times_mean_free_path_along_worst_axis_1e-16_ohm_m2": 40.6}, "structure": {"cell": {"a": 4.3, "c": 10.756}, "sites": [["Sr", "2g", 0, 0.5, 0.2525], ["Mn", "1a", 0, 0, 0], ["Pt", "1b", 0.5, 0.5, 0], ["Pt", "2g", 0, 0.5, 0.6275], ["Ga", "1c", 0.5, 0.5, 0.5], ["Ga", "1d", 0, 0, 0.5], ["Ga", "2g", 0, 0.5, 0.8661]], "relaxed_in": "r²SCAN", "starting_structure": "a calculated one from the Alexandria database"}, "ground_state": {"method": "r²SCAN", "program": "dft", "energy_above_hull_meV_per_atom": 32, "magnetic_order": "antiferromagnetic"}, "notes_on_the_results": {"notes": ["The plasma frequency is 3.48 eV in the ab plane and 2.32 along c, with a root mean square of 3.14. On their own k-mesh, these sums have 0.49 states per eV and atom at the Fermi level.", "The resistivity times λ is 16.4 × 10⁻¹⁶ Ω m² in the ab plane and 40.6 along c, with a harmonic mean of 20.4.", "The remaining notes are on the crystal's structure and ground state.", "In its magnetic order, a distortion shifts atoms by up to 0.01 Å, which is averaged out in the structure that is given."]}, "run_times": {"this_property": ["r²SCAN single point with band energies, 13 runs (20 atoms, 240 k-points, spin-polarised): from 84 s (bands at 45 k-points) to 5.9 min (bands at 392 k-points) on 16 vCPUs (AMD EPYC), summing to 54 min.", "BoltzTraP2, band interpolation and Boltzmann transport, 5 runs (20 atoms, 26 bands): from 5 s (45 irreducible k-points) to 22 s (1,571 irreducible k-points) on 4 vCPUs (AMD EPYC), summing to 45 s.", "Together these used 14 vCPU-hours."]}}